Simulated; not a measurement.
{"formula": "LiMnCl3", "space_group": "R-3", "property": "band gap", "method": {"name": "HSE06, without phonons or spin–orbit coupling", "program": "dft"}, "notes": ["Whether the gap is direct is judged in the zone of the magnetic cell, which is twice as large as the crystal's primitive cell and folds its bands.", "Excitations within a partly filled d shell can absorb light far below this gap.", "The remaining notes are on the crystal's structure and ground state.", "r²SCAN+U can choose the wrong magnetic order, or give one to a crystal that really has none."], "values": {"band_gap_eV": 5.22, "gap_type": "indirect", "least_direct_gap_eV": 5.29, "sizes_of_the_largest_moments_within_atomic_spheres_μB": {"Mn": 4.49}}, "structure": {"cell": {"a": 6.389, "c": 17.578}, "sites": [["Li", "6c", 0, 0, 0.147], ["Mn", "6c", 0, 0, 0.3433], ["Cl", "18f", 0.0063, 0.3172, 0.2507]], "relaxed_in": "r²SCAN+U (U = 1.7 eV on Mn)", "starting_structure": "a calculated one, made by putting other elements into a structure from the Materials Project or the Crystallography Open Database and relaxing it with the learned potential PET-OMat"}, "ground_state": {"method": "r²SCAN+U", "program": "dft", "energy_above_hull_meV_per_atom": 13, "band_gap_eV": 4.42, "magnetic_order": "antiferromagnetic"}, "notes_on_the_results": {"on_the_method": {"known_error": "We have no test on such salts of divalent manganese, and in our tests on ten ionic halides without moments, to which it gave 4 to 6 eV, HSE06 was 1.1 to 2.6 eV narrower than the measured band gap."}}, "run_times": {"this_property": ["HSE06 single point with band energies (20 atoms, 16 k-points, bands at 5 k-points, spin-polarised): 94 s on 16 vCPUs (Intel Xeon)."]}}